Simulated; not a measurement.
{"formula": "AgCoCrF6", "space_group": "P-31c", "property": "band gap and magnetic moments under pressure", "method": {"name": "r²SCAN+U (U = 2.3 eV on Co and 1 eV on Cr), from cells of slightly less and more volume with the shape and atoms relaxed, at 0 K", "program": "dft", "known_error": "In our tests of r²SCAN on nine mostly stiff crystals without moments, the gap's dE/d ln V was on average 1.0 eV from the measured one and its dE/dP 7 meV per GPa, though a soft crystal's error per GPa can be many times that, and those tests say nothing of a magnet's slopes."}, "notes": ["The remaining notes are on the crystal's structure and ground state.", "In our tests on five chlorides and bromides, the gap in r²SCAN with a U was up to 1.5 eV too narrow. We have tested no fluoride, whose gap may be several eV too narrow.", "r²SCAN+U can choose the wrong magnetic order, or give one to a crystal that really has none."], "caution": "The crystal's structure or ground state is in some doubt; see the notes after the results.", "structure": {"cell": {"a": 5.287, "c": 10.243}, "sites": [["Ag", "2b", 0, 0, 0], ["Co", "2c", "1/3", "2/3", 0.25], ["Cr", "2d", "2/3", "1/3", 0.25], ["F", "12i", 0.0185, 0.373, 0.6481]], "relaxed_in": "r²SCAN+U (U = 2.3 eV on Co and 1 eV on Cr)", "starting_structure": "a calculated one from the Alexandria database"}, "values": {"gap_slope_with_pressure_meV_per_GPa": -78.9, "gap_slope_with_log_volume_eV": 3.97, "least_direct_gap_slope_with_log_volume_eV": 2.0, "log_moment_slope_with_log_volume": 0.01, "hydrostatic_bulk_modulus_GPa": 50.4}, "ground_state": {"method": "r²SCAN+U", "program": "dft", "energy_above_hull_meV_per_atom": 29, "band_gap_eV": 3.18, "magnetic_order": "ferromagnetic", "kind_of_order_is_decided_in_this_method": false}, "notes_on_the_results": {"notes": ["With 2% less and more volume (steps of 0.02 in ln V), and the shape and atoms relaxed, in the same magnetic order, the pressure changes by +1.05 and −0.96 GPa, which is a bulk modulus of 50.4 GPa. Each 1% of volume changes a by 0.07% and c by 0.85%.", "The r²SCAN+U gap changes by −81 meV when squeezed and by +77 meV when stretched, so dE/d ln V is 3.97 eV and dE/dP is −78.9 meV per GPa.", "The least direct gap changes by −41 meV when squeezed and by +39 meV when stretched, so its dE/d ln V is 2.00 eV and its dE/dP is −39.8 meV per GPa.", "The integral of the spin density's size, which is 0.68 μB per atom, changes by −0.02% when squeezed and by +0.02% when stretched, so d ln m/d ln V is 0.01. The net moment doesn't change.", "The remaining notes are on the crystal's structure and ground state.", "The magnetic order is undecided, since the lowest states are too close to rank with confidence.", "The gap depends on the order: in r²SCAN+U and on the same k-points, another state, with opposed spins and no net moment, has a gap that is 0.14 eV wider."]}, "run_times": {"this_property": ["r²SCAN+U relaxation in a fixed cell, 5 runs (18 atoms, 196 k-points, spin-polarised): from 15 s (1 step) to 27 s (3 steps) on 16 vCPUs (AMD EPYC), summing to 1.9 min.", "r²SCAN+U single point with band energies, 3 runs (18 atoms, 196 k-points, spin-polarised): from 14 s (bands at 33 k-points) to 17 s (bands at 32 k-points) on 16 vCPUs (AMD EPYC), summing to 47 s.", "Together these used 43 vCPU-minutes."]}}